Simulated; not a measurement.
{"formula": "Hf3B2Bi", "space_group": "P6_3/mmc", "property": "relaxed structure and formation energy", "method": {"name": "r²SCAN", "program": "dft", "known_error": "On alloys and other crystals with few anions or none in our tests, it missed measured formation enthalpies by 0.05 eV per atom and volumes by 1.5% on average. Its competing phases and elements may have used any of our builds. Put on one zero, their energies agreed within 0.13 meV per atom in nine of ten, but about one magnetic run in fifty ended in another state."}, "notes": ["A learned potential took the relaxation's first steps, and DFT finished it. No distortion of lower symmetry was looked for, except any that an order of spins or orbitals brings, so the crystal may be unstable against one.", "The values with spin–orbit coupling rest on a further run, with no atom moved. All the others leave it out.", "The hull is built from a list of measured and predicted phases of these elements, in the same method. Most of those were relaxed by a learned potential and then loosely by DFT, which in a few left the potential's cell as it was.", "In our tests the cohesive energies of 22 transition metals missed by 0.4 eV per atom on average, and a compound carries its elements' errors in proportion.", "Without spin–orbit coupling, which lowers free atoms of Tl, Pb, Bi and Po, the cohesive energy is too high.", "The states at the Fermi level are averaged over about 0.1 eV.", "A label such as Hf1 counts that element's sites, in the structure's order.", "Our list of phases has no other structure of this formula, so none was compared."], "values": {"formation_energy_eV_per_atom": -0.571, "energy_above_hull_meV_per_atom": 73, "cohesive_energy_eV_per_atom": 6.2, "band_gap_eV": 0.0, "states_at_fermi_level_per_eV_per_atom": 0.26, "unenhanced_sommerfeld_coefficient_mJ_per_K2_per_mol_of_atoms": 0.62, "density_g_per_cm3": 12.07, "volume_Å3_per_atom": 17.56, "magnetic_order": "none", "formation_energy_with_spin_orbit_eV_per_atom": -0.565, "band_gap_with_spin_orbit_eV": 0.0, "states_at_fermi_level_with_spin_orbit_per_eV_per_atom": 0.28, "dimensions_of_bonding": 3, "is_polar": false, "nearest_neighbours_Å": {"Hf–B": 2.32, "Hf–Bi": 3.14}, "neighbours": {"Hf1": "6 B at 2.48 Å and 12 Hf (6 at 3.29 and 6 at 3.49 Å) [HfB₆ octahedron]", "Hf2": "3 B at 2.32 Å, 3 Bi at 3.14 Å and 9 Hf (3 at 3.29 and 6 at 3.49 Å)", "B": "6 Hf (3 at 2.32 and 3 at 2.48 Å) [BHf₆ octahedron, angles 86 to 97°]", "Bi": "6 Hf at 3.14 Å and 6 Bi at 3.49 Å [anticuboctahedron]"}, "lowest_mixture_of_other_formulas": [{"formula": "Hf2BBi", "space_group": "P6_3/mmc", "share_of_atoms": 0.667, "formation_energy_eV_per_atom": -0.564, "structure_is_from": "OQMD"}, {"formula": "HfB2", "space_group": "P6/mmm", "share_of_atoms": 0.25, "formation_energy_eV_per_atom": -1.07, "structure_is_from": "the Materials Project"}, {"formula": "Hf", "share_of_atoms": 0.083}], "energy_above_that_mixture_meV_per_atom": 73}, "structure": {"cell": {"a": 3.486, "c": 20.026}, "sites": [["Hf", "2a", 0, 0, 0], ["Hf", "4f", "1/3", "2/3", 0.1297], ["B", "4f", "1/3", "2/3", 0.5722], ["Bi", "2b", 0, 0, 0.25]], "relaxed_in": "r²SCAN", "before_relaxation": {"source": "a calculated one from the Open Quantum Materials Database", "space_group": "P6_3/mmc", "cell": {"a": 3.485, "c": 20.148}, "sites": [["Hf", "2a", 0, 0, 0], ["Hf", "4f", "1/3", "2/3", 0.1295], ["B", "4f", "1/3", "2/3", 0.5716], ["Bi", "2b", 0, 0, 0.25]]}}, "notes_on_the_results": {"notes": ["The formation energy is relative to hcp Hf, α-rhombohedral B and rhombohedral Bi.", "No lower state came from starting with parallel spins."]}, "run_times": {"relaxation_and_ground_state": ["The learned potential PET-MAD, first guess at the structure, which DFT may not use (12 atoms): 9 s on 4 vCPUs (Intel Xeon).", "r²SCAN single point, 5 runs (12 atoms): from 16 s (200 k-points, light settings) to 35 s (588 k-points) on 4 vCPUs (Intel Xeon), summing to 2.5 min.", "r²SCAN relaxation (12 atoms, 242 k-points, 5 steps): 18 s on 16 vCPUs (Intel Xeon).", "r²SCAN single point with band energies (12 atoms, 242 k-points, bands at 135 k-points): 23 s on 16 vCPUs (Intel Xeon).", "r²SCAN single point with density of states (12 atoms, 162 k-points, 1,296-point k-mesh for the density of states): 17 s on 16 vCPUs (Intel Xeon).", "r²SCAN+SOC single point with density of states (12 atoms, 162 k-points, 1,296-point k-mesh for the density of states): 62 s on 16 vCPUs (Intel Xeon).", "Together these used 42 vCPU-minutes."]}}